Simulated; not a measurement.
{"formula": "K2PdBr5", "space_group": "I4mm", "property": "refractive index and optical absorption", "method": {"name": "r²SCAN+rVV10 by independent particles, moved to HSE06's gap, without excitons, local fields, phonons or spin–orbit coupling", "program": "dft", "known_error": "We have no test on magnets, and in our tests on 54 other crystals with direct gaps over 1.2 eV, it missed the refractive index measured below the gap by 3% on average."}, "notes": ["The onsets share the error of HSE06's gap. In our one test on a magnet of a 4d or 5d metal HSE06's gap was about 2 eV wider than the measured one, and in 44 magnetic insulators of 3d metals it missed by 0.7 eV on average.", "The remaining notes are on the crystal's structure and ground state.", "Without a U, the gap in r²SCAN+rVV10 of a compound with moments on an open d shell can be several times too narrow.", "r²SCAN+rVV10 can choose the wrong magnetic order, or give one to a crystal that really has none."], "caution": "Some of these results are doubtful; see the notes after them.", "structure": {"cell": {"a": 7.562, "c": 8.998}, "sites": [["K", "4b", 0, 0.5, 0], ["Pd", "2a", 0, 0, 0.2324], ["Br", "2a", 0, 0, 0.9492], ["Br", "8c", 0.2302, 0.2302, 0.2533]], "relaxed_in": "r²SCAN+rVV10", "starting_structure": "a calculated one from the Alexandria database"}, "values": {"refractive_index_at_long_wavelengths": 2.33, "electronic_permittivity": 5.44, "refractive_index_at_589_nm": 2.78, "refractive_index_at_589_nm_by_polarisation": {"across c": 2.95, "along c": 2.39}, "birefringence_at_long_wavelengths": 0.405, "birefringence_at_589_nm": 0.558, "abbe_number": null, "onset_of_direct_absorption_at_1_per_μm_eV": 1.3, "onset_above_band_gap_eV": 0.35, "onset_of_direct_absorption_at_10_per_μm_eV": 1.4, "direct_absorption_at_589_nm_per_μm": 17, "efficiency_of_an_ideal_solar_cell_0.5_μm_thick_by_direct_absorption_percent": 21.7}, "ground_state": {"method": "r²SCAN+rVV10", "program": "dft", "energy_above_hull_meV_per_atom": 66, "magnetic_order": "antiferromagnetic"}, "notes_on_the_results": {"notes": ["Every transition is moved up by 0.64 eV, which makes the least direct gap 1.28 eV, as in HSE06. The band gap in HSE06 is 0.95 eV, and without phonons nothing is absorbed between the two.", "The transition across r²SCAN+rVV10's least direct gap is weak: its Kane energy 2|p|²/m is 0.14 eV, as a mean over polarisations (0.22 across c and 0.00 along c). That is summed over the 2 transitions within about 0.03 eV of the lowest. The first transition at that point whose mean Kane energy is 1 eV or more lies 1.05 eV higher.", "The polarisations' onsets lie close together: their spread, from where one reaches 1 per μm to where all do, is 0.04 eV.", "Up to 8 eV, the mean ε₂, smoothed by 0.1 eV, has 5 peaks, of which the lowest in energy and the most prominent are 3.7 at 1.5 eV, 5.6 at 2.5 eV, 3.5 at 3.3 eV and 3.2 at 4.9 eV.", "Light of 589 nm lies above the direct gap, so the index there is the real part of a complex one, which we haven't tested and which can change fast with the wavelength. The mean index doesn't rise from 656 nm to 486, where it is 2.52 and 2.15, so it has no Abbe number.", "Sunlight (AM1.5G) offers 50.9 mA/cm² above the band gap of 0.95 eV, of which a film 500 nm thick on a mirror, with no reflection at its front, absorbs 36.0 by direct transitions. With only the radiative loss of a perfect absorber with that gap, a film's efficiency would be 21.7%. With so indirect a gap a real film also absorbs with a phonon's help, as silicon does, and could be far more efficient. That is as uncertain as the absorption near the edge.", "The shift exceeds the gap that it corrects, so the strength of the absorption near the edge is uncertain. Where that absorption is strong, the index is uncertain too, even at long wavelengths. In a magnet one shift for all transitions is crude, and those within an ion's own shell, which colour many such crystals, are missing."]}, "run_times": {"this_property": ["HSE06 single point with band energies (16 atoms, 3×3×3 k-mesh, bands at 6 k-points, spin-polarised): 1.8 min on 16 vCPUs (Intel Xeon).", "HSE06 single point with band energies (16 atoms, 3×3×3 k-mesh, bands at 6 k-points, spin-polarised): 59 s on 32 vCPUs (Intel Xeon).", "PBEsol+U single point, 6 runs (16 atoms, 8 k-points, spin-polarised): 8 to 17 s each on 4 vCPUs (Intel Xeon), summing to 74 s.", "PBEsol+U search for the lowest filling of the orbitals (16 atoms, 8 k-points, spin-polarised, light settings): 10 s on 4 vCPUs (Intel Xeon).", "r²SCAN+rVV10 single point with independent-particle optics (16 atoms, 192 k-points, 48-point k-mesh for the optics, 170 bands, k·p interpolation between the k-points, spin-polarised): 50 s on 16 vCPUs (AMD EPYC).", "r²SCAN+rVV10 single point with independent-particle optics (16 atoms, 192 k-points, 1 k-point for the optics, 37 empty bands, spin-polarised): 86 s on 16 vCPUs (Intel Xeon).", "Together these used 1.7 vCPU-hours."]}}